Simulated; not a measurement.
{"formula": "Li2ZrO3", "space_group": "C2/c", "property": "band gap under pressure", "method": {"name": "r²SCAN, from cells of slightly less and more volume with the shape and atoms relaxed, at 0 K", "program": "dft", "known_error": "In our tests of r²SCAN on nine mostly stiff crystals without moments, the gap's dE/d ln V was on average 1.0 eV from the measured one and its dE/dP 7 meV per GPa, though a soft crystal's error per GPa can be many times that."}, "notes": ["The remaining notes are on the crystal's structure and ground state.", "The gap in r²SCAN is typically 20 to 30% too narrow, by our tests."], "caution": "Some of these results are doubtful; see the notes after them.", "values": {"gap_slope_with_pressure_meV_per_GPa": -11.8, "gap_slope_with_log_volume_eV": 1.13, "least_direct_gap_slope_with_log_volume_eV": 0.25, "hydrostatic_bulk_modulus_GPa": 95.3}, "structure": {"cell": {"a": 5.371, "b": 9.034, "c": 5.397, "beta": 112.03}, "sites": [["Li", "4e", 0, 0.2413, 0.25], ["Li", "4e", 0, 0.925, 0.25], ["Zr", "4e", 0, 0.5913, 0.25], ["O", "4c", 0.25, 0.25, 0], ["O", "8f", 0.2309, 0.4243, 0.5127]], "relaxed_in": "r²SCAN", "starting_structure": "a calculated one from the Materials Project"}, "ground_state": {"method": "r²SCAN", "program": "dft", "energy_above_hull_meV_per_atom": 0, "band_gap_eV": 4.47, "magnetic_order": "none"}, "notes_on_the_results": {"notes": ["With 2% less and more volume (steps of 0.02 in ln V), and the shape and atoms relaxed, the pressure changes by +2.04 and −1.77 GPa, which is a bulk modulus of 95.3 GPa. Each 1% of volume changes a by 0.69%, b by 0.12% and c by 0.45%, and the angles too.", "The r²SCAN gap changes by −24 meV when squeezed and by +21 meV when stretched, so dE/d ln V is 1.13 eV and dE/dP is −11.8 meV per GPa.", "The least direct gap changes by −6 meV when squeezed and by +4 meV when stretched, so its dE/d ln V is 0.25 eV and its dE/dP is −2.7 meV per GPa.", "A slope of under 1 eV in the volume is within the method's error, so even its sign is unsure."]}, "run_times": {"this_property": ["r²SCAN relaxation in a fixed cell, 7 runs (12 atoms, 288 k-points): from 8 s (1 step) to 16 s (5 steps) on 16 vCPUs, summing to 81 s.", "r²SCAN single point with band energies, 3 runs (12 atoms, 84 k-points): from 9 s (bands at 76 k-points) to 9 s (bands at 72 k-points) on 4 vCPUs (AMD EPYC), summing to 27 s.", "Together these used 23 vCPU-minutes."]}}